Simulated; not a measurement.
{"formula": "NiGeSe", "space_group": "Pca2_1", "property": "optical response and colour of a metal", "method": {"name": "r²SCAN", "program": "dft", "known_error": "In our tests on 21 metals, its reflectance near 633 nm missed the measured one by 4 percentage points in the median, but by 19 to 28 in copper, TiN and AuAl₂, and in an earlier test by 38 in VN."}, "notes": ["The spectrum is that of independent particles, without local fields or spin–orbit coupling. The free electrons' damping isn't calculated, but taken as 0.1 eV. The transitions between bands are smeared by 0.1 eV, and their lifetimes, which would smooth peaks and dips, are left out.", "A reflectance is a flat surface's at normal incidence, and the colour is that of its mirror reflection in daylight. They and ε are means over polarisations. The film is free-standing and has that mean ε, and the sunlight is AM1.5G. The sphere is far smaller than the wavelength, and a value for a range is a mean over photon energy. The dip is the lowest clear local minimum from 390 to 750 nm, and its place is only rough."], "caution": "Some of these results are doubtful; see the notes after them.", "values": {"unscreened_plasma_energy_of_free_electrons_eV": null, "polarisation_of_plasmon_and_onset": "none, as they are those of the mean ε", "lowest_plasmon_eV": null, "interband_onset_eV": null, "reflectance_percent": {"450 nm": 54, "550 nm": 58, "633 nm": 58, "650 nm": 58}, "permittivity_at_633_nm": {"ε1": 16, "ε2": 34}, "dip_in_reflectance": {"wavelength_nm": 460, "reflectance_percent": 54}, "interband_ε2": {"0.5 eV": 4.1, "0.75 eV": 8.0, "1 eV": 24, "1.25 eV": 21, "1.5 eV": 24, "2 eV": 34, "3 eV": 23, "5 eV": 8.7}, "colour_CIELAB": {"L*": 81, "a*": -1, "b*": 3, "C*": 3}, "sunlight_absorbed_by_an_opaque_piece_percent": 45, "daylight_through_a_10_nm_film_percent": 13, "width_of_hyperbolic_range_eV": 0.0, "absorption_of_a_small_sphere_in_water_um2_per_um3": {"400 to 700 nm": 8.8, "700 to 1350 nm": 2.1}, "mean_interband_ε2_from_800_to_2500_nm": 17}, "structure": {"cell": {"a": 5.794, "b": 5.831, "c": 5.774}, "sites": [["Ni", "4a", 0.0022, 0.25, 0], ["Ge", "4a", 0.124, 0.3786, 0.3763], ["Se", "4a", 0.1224, 0.868, 0.1217]], "relaxed_in": "r²SCAN", "starting_structure": "a calculated one, made by putting other elements into a structure from the Materials Project or the Crystallography Open Database and relaxing it with the learned potential PET-OMat"}, "ground_state": {"method": "r²SCAN", "program": "dft", "energy_above_hull_meV_per_atom": 22, "magnetic_order": "none"}, "notes_on_the_results": {"notes": ["In this method it is a semimetal, whose few free carriers depend on how the Fermi level is smeared. Their plasma energy comes out about 0.4 eV (0.4 along a, 0.5 along b and 0.4 along c), which is too rough to count as a value, and the plasmon gets none either.", "Up to 8 eV, the mean ε₂ of the transitions between bands has a local peak of 34 at 2.0 eV. It is already over 1 at 0.3 eV, the lowest energy that is looked at, so no onset is given.", "At 633 nm, depending on the polarisation, it reflects 57% along a, 59% along b and 58% along c, a contrast of 2 points.", "The absorption of a small sphere of it in water has no strong, clear peak between 0.5 and 5 eV, but rises to 61 μm² per μm³ by 5 eV. The sphere's plasmon needs ε₁ near −3.5 and a small ε₂.", "From 2.87 eV to 3.15 eV, ε₁ is negative for one polarisation and positive for another, and that is the widest of several such stretches. But to count as hyperbolic it has to be larger in size than ε₂ in both, and no such range is 0.05 eV wide. Within that stretch it comes nearest at 3.01 eV, where ε is −2.7 + 24i along a, −0.26 + 21i along b and 2.8 + 23i along c.", "The remaining notes are on the crystal's structure and ground state.", "The crystal lies 22 meV per atom above another structure of this formula, one from OQMD in space group P2_1/c.", "The ground state's bands, in r²SCAN, touch or overlap only slightly, and that functional can close a real gap."]}, "run_times": {"this_property": ["r²SCAN single point with independent-particle optics (12 atoms, 320 k-points, 80-point k-mesh for the optics, 175 bands, k·p interpolation between the k-points): 3.4 min on 4 vCPUs (Intel Xeon)."]}}